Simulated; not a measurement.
{"formula": "Ca2Y3Te6", "space_group": "C2/m", "property": "Bader charges", "method": {"name": "r²SCAN+rVV10, with Bader's analysis of the density", "program": "our DFT code", "known_error": "In our tests on over 100 crystals, our DFT code's and VASP's mean charges of an element differed by 0.01 e in the median, and by about 0.3 e at most, in perchlorates, where our DFT code's match a calculation with all the electrons."}, "notes": ["A Bader charge is not an oxidation state: in a salt it's usually smaller, and in an alloy it also counts how the atoms share the space.", "Our own script averages the atoms' charges, and gives any maximum of the density on a bond between two like atoms of a non-metal or metalloid to those atoms.", "Electrons between the atoms, as in an electride, count as an atom's unless the density has a maximum there.", "The values leave out spin–orbit coupling."], "structure": {"cell": {"a": 7.538, "b": 13.052, "c": 7.691, "beta": 109.06}, "sites": [["Ca", "4g", 0, 0.1663, 0], ["Y", "2c", 0, 0, 0.5], ["Y", "4h", 0, 0.3323, 0.5], ["Te", "4i", 0.2551, 0, 0.2546], ["Te", "8j", 0.2492, 0.3352, 0.2535]], "relaxed_in": "r²SCAN+rVV10", "starting_structure": "a calculated one from the Alexandria database"}, "values": {"mean_charges_e": {"Ca": 1.45, "Y": 1.81, "Te": -1.39}, "mean_basin_volumes_Å3": {"Ca": 14.5, "Y": 16.7, "Te": 46.3}}, "ground_state": {"method": "r²SCAN+rVV10", "program": "our DFT code", "energy_above_hull_meV_per_atom": 4, "magnetic_order": "none"}, "run_times": {"this_property": ["Our DFT code, r²SCAN+rVV10 single point with Bader charges (11 atoms, 256 k-points): 23 s on 16 vCPUs (AMD EPYC)."]}}